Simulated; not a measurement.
{"formula": "Sr2Ca6RhAg", "space_group": "Fm-3m", "property": "electric field gradients and quadrupole couplings", "method": {"name": "r²SCAN", "program": "dft", "known_error": "These runs use the DFT code's usual PAW data, as the ground state did."}, "notes": ["The gradients are for atoms at rest. Vzz is the tensor's principal value of largest size. A coupling is the size of eQVzz/h, for the isotope's tabulated quadrupole moment Q (Stone, IAEA, INDC(NDS)-0833, 2021).", "The gradients are those of the magnetic state, whose order, uneven filling of the orbitals or slight distortion can give a site a gradient or an asymmetry that the structure's symmetry forbids. Where it makes a site's atoms differ, the largest is given. An NQR line leaves out the hyperfine field of that order, which would split it."], "caution": "The crystal's structure or ground state is in some doubt; see the notes after the results.", "values": {"sites": {"Sr": {"Vzz_1e21_V_per_m2": 0.0}, "Ca": {"Vzz_1e21_V_per_m2": -3.5, "asymmetry": 0.0, "Vzz_axis": "along ⟨100⟩ (along its bonds to Ag and Rh)", "isotope": "43Ca", "quadrupole_coupling_size_MHz": 3.45, "highest_NQR_line_MHz": 0.739}, "Rh": {"Vzz_1e21_V_per_m2": 0.0}, "Ag": {"Vzz_1e21_V_per_m2": 0.0}}}, "structure": {"cell": {"a": 11.595}, "sites": [["Sr", "8c", 0.25, 0.25, 0.25], ["Ca", "24e", 0.2396, 0, 0], ["Rh", "4a", 0, 0, 0], ["Ag", "4b", 0.5, 0.5, 0.5]], "relaxed_in": "r²SCAN", "starting_structure": "a calculated one from the Alexandria database"}, "ground_state": {"method": "r²SCAN", "program": "dft", "energy_above_hull_meV_per_atom": null, "magnetic_order": "ferromagnetic", "kind_of_order_is_decided_in_this_method": false}, "notes_on_the_results": {"notes": ["Among the atoms of Ca, Vzz lies along 3 different directions.", "The remaining notes are on the crystal's structure and ground state.", "The magnetic order is undecided, since no order with opposed spins was tried. DFT often gives a metal weak moments that the real one lacks, so this one's may not be real.", "We don't give the energy above the hull, which is in doubt."]}, "run_times": {"this_property": ["r²SCAN single point with electric field gradients (10 atoms, 1,024 k-points, spin-polarised): 4.8 min on 4 vCPUs (Intel Xeon).", "r²SCAN single point with electric field gradients on a coarser k-mesh as a check (10 atoms, 8×8×8 k-mesh, spin-polarised): 1.9 min on 4 vCPUs (Intel Xeon).", "Together these used 27 vCPU-minutes."]}}